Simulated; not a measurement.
{"formula": "K2Cr3As3", "space_group": "Amm2", "property": "relaxed structure and formation energy", "method": {"name": "r²SCAN", "program": "dft", "known_error": "On magnetic metals in our tests, it missed measured formation enthalpies by 0.08 eV per atom and volumes by 2% on average. Its competing phases and elements may have used any of our builds. Put on one zero, their energies agreed within 0.13 meV per atom in nine of ten, but about one magnetic run in fifty ended in another state."}, "notes": ["A learned potential took the relaxation's first steps, and DFT finished it. No distortion of lower symmetry was looked for, except any that an order of spins or orbitals brings, so the crystal may be unstable against one.", "The hull is built from a list of measured and predicted phases of these elements, in the same method. Most of those were relaxed by a learned potential and then loosely by DFT, which in a few left the potential's cell as it was.", "In our tests the cohesive energies of 22 transition metals missed by 0.4 eV per atom on average, and a compound carries its elements' errors in proportion.", "The states at the Fermi level are averaged over about 0.1 eV.", "A label such as K1 counts that element's sites, in the structure's order.", "r²SCAN puts the magnetic metals Cr, Fe and Co too low in energy beside many of their compounds, so one that has been made can seem unstable, most of all where that element is among its competing phases. In our tests, the formation energies of CoSb, Co₂P, Zr₂Co, HfCo₂, FeGe, FeSi and Cr₃Si lay about 0.1 to 0.2 eV per atom above measured ones, but those of Pt's alloys with Cr or Fe (CrPt₃, FePt, FePt₃ and Fe₃Pt) lay about as far below.", "r²SCAN can give a metal moments that are too large, or that the real one lacks, and can choose the wrong order.", "r²SCAN's large moments on Cr made several metals' volumes over 5% too large in our tests."], "caution": "Some of these results are doubtful; see the notes after them.", "values": {"formation_energy_eV_per_atom": -0.45, "energy_above_hull_meV_per_atom": 0, "cohesive_energy_eV_per_atom": 3.05, "band_gap_eV": 0.0, "states_at_fermi_level_per_eV_per_atom": 0.21, "unenhanced_sommerfeld_coefficient_mJ_per_K2_per_mol_of_atoms": 0.5, "density_g_per_cm3": 3.97, "volume_Å3_per_atom": 24.0, "magnetic_order": "ferrimagnetic", "kind_of_order_is_decided_in_this_method": true, "net_moment_μB_per_formula_unit": 2.67, "dimensions_of_bonding": 3, "is_polar": true, "nearest_neighbours_Å": {"Cr–As": 2.49, "K–As": 3.25}, "neighbours": {"K1": "6 As (2 at 3.25 and 4 at 3.39 Å) [distorted KAs₆ trigonal prism]", "K2": "6 As (2 at 3.55 and 4 at 3.64 Å) [KAs₆ trigonal prism]", "K3": "6 As at 3.25 to 3.46 Å [distorted KAs₆ trigonal prism]", "Cr1 and Cr2": "4 As at 2.58 to 2.63 Å and 6 Cr at 2.71 to 2.82 Å", "Cr3 and Cr4": "4 As at 2.49 to 2.55 Å and 6 Cr at 2.71 to 3.06 Å", "As1 and As2": "4 Cr at 2.52 to 2.63 Å and 4 K at 3.33 to 3.55 Å", "As3 and As4": "4 Cr at 2.49 to 2.61 Å and 4 K at 3.25 to 3.64 Å"}, "shortest_distances_of_other_pairs_Å": {"K–Cr": 3.58, "K–K": 3.88}, "lowest_mixture_of_other_formulas": [{"formula": "K3Cr2As3", "space_group": "P2_1/m", "share_of_atoms": 0.667, "formation_energy_eV_per_atom": -0.509, "structure_is_from": "our own calculations"}, {"formula": "CrAs", "space_group": "P6_3/mmc", "share_of_atoms": 0.25, "formation_energy_eV_per_atom": -0.404, "structure_is_from": "the Materials Project"}, {"formula": "Cr", "share_of_atoms": 0.083}], "energy_above_that_mixture_meV_per_atom": -10}, "measured": ["Measured on K2Cr3As3 (P-6m2): band gap 0 eV (a metal, no gap)."], "structure": {"cell": {"a": 4.369, "b": 10.157, "c": 17.305}, "sites": [["K", "2a", 0, 0, 0], ["K", "2b", 0.5, 0, 0.2108], ["K", "4d", 0, 0.1923, 0.806], ["Cr", "2a", 0, 0, 0.6234], ["Cr", "2b", 0.5, 0, 0.4551], ["Cr", "4d", 0, 0.1469, 0.4903], ["Cr", "4e", 0.5, 0.1508, 0.5922], ["As", "2a", 0, 0, 0.3722], ["As", "2b", 0.5, 0, 0.708], ["As", "4d", 0, 0.2433, 0.122], ["As", "4e", 0.5, 0.2456, 0.958]], "relaxed_in": "r²SCAN", "before_relaxation": {"source": "a calculated one from the Materials Cloud three-dimensional crystals database, as copied in the data set Massive Atomic Diversity", "space_group": "P-6m2", "cell": {"a": 9.896, "c": 4.082}, "sites": [["K", "1a", 0, 0, 0], ["K", "3k", 0.2049, 0.7951, 0.5], ["Cr", "3j", 0.7524, 0.2476, 0], ["Cr", "3k", 0.5835, 0.4165, 0.5], ["As", "3j", 0.5004, 0.4996, 0], ["As", "3k", 0.8342, 0.1658, 0.5]]}}, "notes_on_the_results": {"notes": ["The crystal's relaxation began in space group P-6m2 with 16 atoms in the primitive cell, and didn't keep that symmetry.", "Through its 4 As, each Cr shares edges with 4 Cr, and corners with 4 Cr (Cr–As–Cr 64 to 123°). That count leaves out K.", "The formation energy is relative to bcc K, antiferromagnetic bcc Cr and black As (not its usual form).", "Learned potentials relaxed some other structures of this formula and put them higher, and DFT didn't calculate them, so one may still be lower.", "A non-collinear magnetic order, of which none was calculated, is likely to be lower.", "It has no gap, as the valence and conduction bands overlap, by at least 0.59 eV."]}, "run_times": {"relaxation_and_ground_state": ["r²SCAN single point (16 atoms, 54 k-points, spin-polarised): 9.7 min on 4 vCPUs (AMD EPYC).", "r²SCAN relaxation, 5 runs: from 12 s (16 atoms, 144 k-points, 2 steps) to 2.9 min (32 atoms, 72 k-points, spin-polarised, 10 steps) on 16 vCPUs (AMD EPYC), summing to 6.7 min.", "r²SCAN single point (16 atoms, 144 k-points, light settings): 20 s on 4 vCPUs (AMD EPYC).", "r²SCAN single point, 17 runs (spin-polarised): from 12 s (16 atoms, 144 k-points, light settings) to 69 s (32 atoms, 80 k-points, light settings) on 16 vCPUs (AMD EPYC), summing to 8.8 min.", "r²SCAN single point with band energies, 3 runs (16 atoms, 275 k-points, spin-polarised): from 49 s (bands at 19 k-points) to 2.0 min (bands at 116 k-points) on 16 vCPUs (AMD EPYC), summing to 3.9 min.", "Together these used 5.8 vCPU-hours."]}}